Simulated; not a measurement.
{"material": "amorphous Sb₂₆Ge₁₈Se₅₆", "nominal_atomic_percent": {"Ge": 18.0, "Sb": 26.0, "Se": 56.0}, "how_its_cells_were_made": "A learned potential (a NEP) cooled 6 melts of about 100 atoms (starting temperature 1200 K) at 0.7 K/ps, under 0.3 GPa, and another, PET-MAD, annealed them. VASP, in r²SCAN+rVV10 without spin, then relaxed each glass's atoms and volume at 0 K. The melts were cooled under a load, which was chosen to bring six trial glasses near their measured densities. So fast a quench leaves more disorder than a real glass has, and the composition may really crystallise or unmix.", "cell": "Number 3 of 6. One cell's values scatter about the glass's.", "atoms_in_the_cell": {"Ge": 18, "Sb": 26, "Se": 56}, "structure": {"method": "A learned potential's quench, last relaxed in r²SCAN+rVV10 by our DFT code.", "cubic_cell_side_angstrom": 14.316, "positions_angstrom": {"Ge": [[0.68, 13.02, 3.04], [1.21, 8.2, 0.69], [13.43, 10.91, 2.31], [10.87, 1.1, 12.11], [12.8, 3.12, 10.03], [3.95, 0.95, 12.15], [0.31, 12.1, 6.7], [10.49, 3.21, 9.07], [13.1, 6.77, 4.76], [13.85, 4.99, 11.25], [6.22, 13.5, 0.09], [9.77, 7.8, 5.15], [9.02, 5.32, 8.59], [2.99, 4.42, 10.63], [10.32, 11.56, 11.46], [2.12, 5.98, 3.52], [4.79, 9.16, 2.4], [6.76, 6.29, 11.34]], "Sb": [[1.76, 5.27, 8.28], [10.32, 4.74, 2.59], [10.92, 0.71, 1.46], [8.28, 8.75, 3.15], [9.69, 11.21, 3.98], [6.87, 7.4, 7.22], [4.64, 5.75, 0.81], [10.2, 5.25, 12.01], [6.86, 2.52, 13.41], [8.65, 0.22, 5.57], [13.43, 2.1, 1.85], [8.45, 6.87, 13.75], [7.53, 2.32, 7.4], [5.52, 3.78, 5.97], [2.42, 11.35, 13.78], [7.14, 10.15, 12.5], [5.51, 0.44, 8.21], [3.28, 9.25, 6.52], [2.42, 0.59, 2.16], [4.09, 8.83, 10.4], [13.1, 9.62, 12.96], [11.61, 13.53, 8.36], [13.26, 3.26, 6.05], [1.46, 11.24, 9.71], [9.65, 5.13, 5.42], [4.63, 0.32, 4.56]], "Se": [[12.44, 12.6, 6.03], [3.88, 10.9, 8.58], [7.16, 5.68, 4.84], [1.73, 8.71, 12.78], [5.97, 2.42, 3.81], [11.94, 8.81, 4.91], [10.45, 2.61, 13.91], [4.23, 2.5, 13.95], [1.97, 12.25, 5.03], [7.42, 0.94, 1.1], [11.93, 11.23, 9.79], [6.63, 8.42, 9.96], [12.88, 5.15, 3.06], [13.16, 8.38, 0.94], [8.13, 11.66, 10.61], [9.06, 8.81, 7.18], [7.02, 4.48, 9.79], [4.05, 2.3, 10.16], [11.16, 11.77, 1.93], [7.28, 4.84, 0.73], [5.82, 9.4, 5.87], [0.29, 9.92, 7.76], [12.53, 6.0, 12.94], [4.11, 13.02, 1.18], [3.75, 7.14, 7.97], [9.97, 6.99, 10.13], [12.64, 5.68, 6.84], [0.96, 7.76, 4.57], [6.14, 14.24, 12.09], [4.77, 11.05, 11.9], [5.24, 8.14, 0.16], [2.24, 13.68, 11.96], [1.92, 3.92, 4.42], [0.2, 2.73, 8.37], [10.44, 9.81, 13.08], [7.85, 12.86, 3.32], [1.61, 5.91, 1.14], [0.78, 0.96, 0.19], [2.32, 9.86, 2.01], [7.41, 11.5, 0.42], [13.95, 11.85, 14.23], [14.13, 0.81, 4.01], [0.93, 13.47, 8.58], [3.58, 1.41, 6.68], [0.3, 6.74, 9.82], [4.42, 6.76, 3.43], [9.17, 12.94, 7.65], [10.03, 7.63, 1.61], [11.08, 2.07, 6.98], [6.26, 13.22, 6.16], [4.33, 6.04, 11.9], [10.53, 13.31, 13.1], [9.4, 1.41, 10.28], [1.39, 3.96, 12.33], [13.13, 1.22, 11.43], [10.33, 2.17, 3.51]]}}, "density": {"method": "The volume that VASP's r²SCAN+rVV10 gave after the learned potential's quench.", "known_error": "It was about 4% under the measured density in 32 chalcogenide glasses and films.", "g_per_cm3": 5.03}, "thermal_conductivity": {"method": "Calculated by the harmonic theory of Allen and Feldman, in r²SCAN+rVV10 without spin, by our plane-wave PAW DFT code. That relaxed the cell's atoms again at its volume, to 0.003 eV/Å, and found its force constants by perturbation theory, at 300 eV and Γ. They were interpolated to 4×4×4 wavevectors, with the long-ranged forces of the Born charges. A mode's diffusivity sums its couplings to the others by the heat flux, and we gave that sum's delta function a Gaussian's standard deviation of 0.36 meV, which is four spacings of the lower half of the modes. The modes have Bose–Einstein statistics, and the structure is frozen at every temperature. Anharmonicity, the long free paths of sound waves, any electrons' heat and a film's interfaces are left out.", "known_error": "It usually reads low, and it failed its check on changes. For about 35 chalcogenide glasses and films at room temperature, it gave a median of about 0.75 of the measured value, and 0.6 to 1.15 for eight in ten. Most bulk selenides read about 0.7, as did Ge₂Sb₂Te₅, the best-measured film, while one laboratory's films and two Te-rich glasses mostly read high. It followed the changes among bulk Ge–Ga–Se glasses, but among like tellurides it did worse than assuming none. Other temperatures are unchecked, and many such glasses soften or crystallise below 600 K.", "at_300_k_w_per_m_k": 0.17, "along_x_y_and_z_at_300_k_w_per_m_k": [0.194, 0.159, 0.156], "by_temperature_w_per_m_k": {"100 K": 0.155, "150 K": 0.163, "200 K": 0.167, "250 K": 0.169, "300 K": 0.17, "400 K": 0.171, "500 K": 0.171, "600 K": 0.172}}, "dielectric_response": {"method": "Perturbation theory in r²SCAN+rVV10 by our DFT code, on one shifted k-point, with the ions' part from the harmonic modes at Γ. One soft mode can dominate that part in a cell.", "known_error": "These weren't checked against measurements, and defect levels in a quenched cell's gap can inflate them. In 99 chalcogenide cells the electronic constant was a median 6% above that of a method in VASP, and the static one 9%. In this cell, the program warned that the k-points may be too few for this response.", "electronic_dielectric_constant": 11.6, "static_dielectric_constant": 26.6, "mean_born_charges_e": {"Ge": 2.29, "Sb": 2.69, "Se": -1.98}}, "run_times": ["r²SCAN+rVV10 relaxation, perturbation theory with a field and Allen–Feldman sums in our DFT code (100 atoms): 1,067 s on 16 vCPUs (AMD EPYC)."]}